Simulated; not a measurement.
{"formula": "ZrTa2Sn", "space_group": "Cmcm", "property": "optical response and colour of a metal", "method": {"name": "r²SCAN", "program": "dft", "known_error": "In our tests on 21 metals, its reflectance near 633 nm missed the measured one by 4 percentage points in the median, but by 19 to 28 in copper, TiN and AuAl₂, and in an earlier test by 38 in VN."}, "notes": ["The spectrum is that of independent particles, without local fields or spin–orbit coupling. The free electrons' damping isn't calculated, but taken as 0.1 eV. The transitions between bands are smeared by 0.1 eV, and their lifetimes, which would smooth peaks and dips, are left out.", "A reflectance is a flat surface's at normal incidence, and the colour is that of its mirror reflection in daylight. They and ε are means over polarisations. The film is free-standing and has that mean ε, and the sunlight is AM1.5G. The sphere is far smaller than the wavelength, and a value for a range is a mean over photon energy.", "The lowest plasmon is taken as the first energy at which ε₁ rises through zero with an ε₂ under 2, or under 5 if that zero is sharp. The strongest peak of energy loss can lie far higher. Over 8 eV ε₁ often grazes zero, so the plasmon can be many eV wide, and another zero could have counted. Its energy hasn't been tested against measurement."], "values": {"unscreened_plasma_energy_of_free_electrons_eV": 3.89, "least_unscreened_plasma_energy_over_polarisations_eV": 2.34, "polarisation_of_plasmon_and_onset": "along c", "lowest_plasmon_eV": 18.12, "interband_onset_eV": null, "reflectance_percent": {"450 nm": 48, "550 nm": 51, "633 nm": 52, "650 nm": 53}, "permittivity_at_633_nm": {"ε1": 2.6, "ε2": 21}, "interband_ε2": {"0.5 eV": 53, "0.75 eV": 40, "1 eV": 26, "1.25 eV": 23, "1.5 eV": 27, "2 eV": 21, "3 eV": 16, "5 eV": 12}, "colour_CIELAB": {"L*": 77, "a*": 0, "b*": 4, "C*": 4}, "sunlight_absorbed_by_an_opaque_piece_percent": 44, "daylight_through_a_10_nm_film_percent": 24, "width_of_hyperbolic_range_eV": 0.0, "absorption_of_a_small_sphere_in_water_um2_per_um3": {"400 to 700 nm": 14, "700 to 1350 nm": 5.3}, "mean_interband_ε2_from_800_to_2500_nm": 32}, "structure": {"cell": {"a": 4.287, "b": 20.366, "c": 3.751}, "sites": [["Zr", "4c", 0, 0.1936, 0.25], ["Ta", "4c", 0, 0.5543, 0.25], ["Ta", "4c", 0, 0.9428, 0.25], ["Sn", "4c", 0, 0.3388, 0.25]], "relaxed_in": "r²SCAN", "starting_structure": "a calculated one from the Alexandria database"}, "ground_state": {"method": "r²SCAN", "program": "dft", "energy_above_hull_meV_per_atom": 56, "magnetic_order": "none"}, "notes_on_the_results": {"notes": ["The free electrons' plasma energy is 3.89 eV (4.1 along a, 2.3 along b and 4.8 along c). The plasmon is given for light polarised along c, where the crystal conducts best. That polarisation's ε₁ first rises through zero at 1.18 eV, but with an ε₂ of 23 that is too damped to count as a plasmon. The lowest zero that is sharp, or has little loss, is the plasmon at 18.12 eV.", "For light polarised along c, the ε₂ of the transitions between bands is already over 1 at 0.3 eV, the lowest energy that is looked at, so no onset is given. A clear window, in which it stays under 1 just above the plasmon, is looked for only where the plasmon lies under 5 eV.", "At 633 nm, depending on the polarisation, it reflects 55% along a, 56% along b and 47% along c, a contrast of 9 points.", "The absorption of a small sphere of it in water has no strong, clear peak between 0.5 and 5 eV, but rises to 37 μm² per μm³ by 5 eV. The sphere's plasmon needs ε₁ near −3.5 and a small ε₂.", "From 4.67 eV to 6.35 eV, ε₁ is negative for one polarisation and positive for another, and that is the widest of several such stretches. But to count as hyperbolic it has to be larger in size than ε₂ in both, and no such range is 0.05 eV wide. Within that stretch it comes nearest at 5.52 eV, where ε is −3.8 + 10i along a, 3.1 + 9.1i along b and −4.3 + 11i along c."]}, "run_times": {"this_property": ["r²SCAN single point with independent-particle optics (8 atoms, 400 k-points, 200-point k-mesh for the optics, 132 bands, k·p interpolation between the k-points): 1.8 min on 4 vCPUs (AMD EPYC)."]}}